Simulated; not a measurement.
{"formula": "V4WMo4", "space_group": "I4/mmm", "property": "electric field gradients and quadrupole couplings", "method": {"name": "r²SCAN", "program": "dft", "known_error": "In our tests on 74 crystals, 83 quadrupole couplings of various elements lay typically 10% from the measured ones, and within 25% four times in five, though small ones can be far off."}, "notes": ["The gradients are for atoms at rest. Vzz is the tensor's principal value of largest size. A coupling is the size of eQVzz/h, for the isotope's tabulated quadrupole moment Q (Stone, IAEA, INDC(NDS)-0833, 2021).", "Spin–orbit coupling is left out, which can move the gradients at and beside W. In our tests it moved some heavy elements' by next to nothing, and Bi's in Bi₂Se₃ by over half.", "We haven't compared a gradient at W with measurement, so the known error doesn't cover it."], "caution": "Some of these results are doubtful; see the notes after them.", "values": {"sites": {"V": {"Vzz_1e21_V_per_m2": 0.61, "asymmetry": 0.73, "Vzz_axis": "at right angles to c", "isotope": "51V", "quadrupole_coupling_size_MHz": 0.767, "highest_NQR_line_MHz": 0.155}, "W": {"Vzz_1e21_V_per_m2": -2.53, "asymmetry": 0.0}, "Mo": {"Vzz_1e21_V_per_m2": 0.8, "asymmetry": 0.18, "isotope": "95Mo", "quadrupole_coupling_size_MHz": 0.425, "highest_NQR_line_MHz": 0.127}}}, "structure": {"cell": {"a": 9.211, "c": 3.073}, "sites": [["V", "8h", 0.3337, 0.3337, 0], ["W", "2a", 0, 0, 0], ["Mo", "8i", 0.3301, 0, 0]], "relaxed_in": "r²SCAN", "starting_structure": "a calculated one from the Alexandria database"}, "ground_state": {"method": "r²SCAN", "program": "dft", "energy_above_hull_meV_per_atom": 14, "magnetic_order": "none"}, "notes_on_the_results": {"notes": ["By Löwdin's projections, V's d orbitals hold 3.93 electrons, and dxy + dx²−y² − (dxz + dyz)/2 − dz² is +0.04, with z along the axis of Vzz. These counts move charge from anions to cations, so they compare only between sites with like neighbours, and to about 0.03 electron. A positive imbalance makes Vzz more positive, but uneven p orbitals, which aren't counted, often outweigh it.", "At W and Mo, a coarser mesh of k-points may change the gradient by up to a quarter, or by 0.04 × 10²¹ V/m² where it is small."]}, "run_times": {"this_property": ["r²SCAN single point with electric field gradients (9 atoms, 3,993 k-points): 18 s on 16 vCPUs (AMD EPYC).", "r²SCAN single point with electric field gradients (9 atoms, 1,536 k-points): 29 s on 4 vCPUs (AMD EPYC).", "r²SCAN single point (9 atoms, 768 k-points): 32 s on 4 vCPUs (AMD EPYC).", "Together these used 8.9 vCPU-minutes."]}}